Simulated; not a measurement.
{"formula": "C9H23N3Si", "space_group": "P-1", "property": "spin–orbit splittings at the band edges", "method": {"name": "r²SCAN with spin–orbit coupling", "program": "dft", "known_error": "In our tests on 11 semiconductors with no atom heavier than tellurium, r²SCAN's split-off energies were typically 5% under the measured ones (in Carrier and Wei, arXiv:cond-mat/0403409), while its gaps are usually too narrow, and its spin splittings have had only one test against measurement (Sakano et al., arXiv:1205.3005)."}, "notes": ["The bands, and so the gap, were made self-consistent with spin–orbit coupling, with no atom moved.", "The crystal has an inversion, which with time reversal keeps every level twofold, so no band's spins are split.", "Coordinates of k are in the reciprocal axes of the conventional cell.", "The remaining notes are on the crystal's structure and ground state.", "In a crystal of molecules, the gap in r²SCAN+rVV10 was typically 35 to 45% narrower than by G₀W₀ in our tests."], "structure": {"cell": {"a": 7.64, "b": 8.607, "c": 9.741, "alpha": 98.08, "beta": 111.11, "gamma": 93.84}, "sites": [["N", "2i", 0.0852, 0.4745, 0.2283], ["N", "2i", 0.1677, 0.7035, 0.1381], ["N", "2i", 0.3997, 0.6133, 0.3445], ["H", "2i", 0.0374, 0.203, 0.0232], ["H", "2i", 0.0304, 0.3101, 0.7565], ["H", "2i", 0.0169, 0.7248, 0.71], ["H", "2i", 0.1001, 0.4262, 0.9408], ["H", "2i", 0.0582, 0.9242, 0.1552], ["H", "2i", 0.1086, 0.5497, 0.6617], ["H", "2i", 0.119, 0.0682, 0.5895], ["H", "2i", 0.1878, 0.6456, 0.8521], ["H", "2i", 0.1925, 0.9014, 0.0395], ["H", "2i", 0.2046, 0.2561, 0.5706], ["H", "2i", 0.2064, 0.6049, 0.4488], ["H", "2i", 0.2413, 0.0838, 0.4682], ["H", "2i", 0.2978, 0.4228, 0.4168], ["H", "2i", 0.2891, 0.8233, 0.3614], ["H", "2i", 0.3028, 0.1074, 0.915], ["H", "2i", 0.3803, 0.463, 0.1436], ["H", "2i", 0.3712, 0.834, 0.7109], ["H", "2i", 0.3811, 0.1244, 0.2024], ["H", "2i", 0.4132, 0.3011, 0.939], ["H", "2i", 0.3943, 0.4287, 0.7478], ["H", "2i", 0.4509, 0.8468, -0.0113], ["H", "2i", 0.4931, 0.137, 0.3975], ["H", "2i", 0.4773, 0.5906, 0.6856], ["Si", "2i", 0.4597, 0.1183, 0.7345], ["C", "2i", 0.0192, 0.6126, 0.1656], ["C", "2i", 0.0648, 0.6155, 0.7474], ["C", "2i", 0.0918, 0.8386, 0.075], ["C", "2i", 0.2367, 0.1351, 0.5759], ["C", "2i", 0.2476, 0.5262, 0.3682], ["C", "2i", 0.3346, 0.7513, 0.2789], ["C", "2i", 0.4297, 0.1762, 0.9167], ["C", "2i", 0.4803, 0.5091, 0.2578], ["C", "2i", 0.4955, 0.9044, 0.71]], "relaxed_in": "r²SCAN+rVV10", "starting_structure": "a measured one from the Crystallography Open Database"}, "values": {"r²SCAN_gap_without_the_coupling_eV": 4.46, "r²SCAN_gap_with_the_coupling_eV": 4.46, "valence_top_at": "zone-boundary point k = (0.5, 0, −0.5)", "conduction_bottom_at": "Γ", "valence_spin_splitting_meV": 0, "valence_spin_splitting_coefficient_α_eV_Å": 0, "conduction_spin_splitting_meV": 0, "conduction_spin_splitting_coefficient_α_eV_Å": 0}, "ground_state": {"method": "r²SCAN+rVV10", "program": "dft", "energy_above_hull_meV_per_atom": 179, "magnetic_order": "none"}, "notes_on_the_results": {"notes": ["Without the coupling, neither edge is a threefold level that lies clear of the other bands, so no split-off energy is given.", "The remaining notes are on the crystal's structure and ground state.", "Its volume ends 8% smaller than in the measured structure from which it began. The calculation leaves out thermal and zero-point expansion."]}, "run_times": {"this_property": ["r²SCAN single point, 2 runs (72 atoms): 5 s (18 k-points) and 22 s (72 k-points) on 16 vCPUs.", "r²SCAN single point with band energies, 3 runs (72 atoms, 18 k-points): from 10 s (bands at 15 k-points) to 22 s (bands at 85 k-points) on 16 vCPUs, summing to 47 s.", "r²SCAN+SOC single point with band energies (72 atoms, 18 k-points, with a search for the band edges over many further k-points): 24 s on 16 vCPUs (Intel Xeon).", "Together these used 26 vCPU-minutes."]}}